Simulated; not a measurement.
{"formula": "MgTi2O2(PO4)2", "space_group": "P2_1/c", "property": "point defect", "of": {"defect": "Er on Mg's site"}, "method": {"name": "HSE06 supercell at one k-point, with the atoms held where r²SCAN left them after a search in PBEsol, and corrected for its size, with the 4f electrons of Er held in the core, as many as Er³⁺ has", "program": "VASP 6.6.1, with our DFT code for the band gap and the permittivities, and pydefect 0.10.1 for the correction", "known_error": "This sort of defect wasn't checked systematically, but donors' levels deeper than 0.1 eV were 0.3 eV from measured ones on average, and anion vacancies' 0.5 eV; any level at which the 4f shell of Er gains or loses an electron is missing, and so is any charge that needs one."}, "notes": ["Charges from +1 to −1 were calculated, in a supercell of 90 atoms whose images lie 10.4 Å apart. There, at one mean-value k-point, away from Γ, VASP relaxed ten defect structures with PBEsol, and then, with r²SCAN, the best at each charge that the defect held. A relaxation stops, often at its first step in the second functional, once it is predicted to gain under 4 meV more in the first or 8 meV in the second, and that gain is counted. One that runs out of steps may have up to 50 meV left. The size correction (after Kumagai and Oba) uses a static permittivity of 8.9 to 14.2 by axis.", "Only the nearest neighbours are listed, so longer bonds may be left out.", "In such a compound of Ti, HSE06's gap may be too wide as well as too narrow, and the levels' depths err with it.", "The remaining notes are on the crystal's structure and ground state.", "In a wide-gap oxide of Ti, V, Nb, Ta, Mo or W, the gap in r²SCAN is typically 0 to 15% below the measured edge of absorption, by our tests."], "caution": "Some of these results are doubtful; see the notes after them.", "values": {"host_band_gap_eV": 5.07, "stable_charges": [1, 0], "further_charges_may_be_stable": true, "transition_levels": [{"charges": "+1/0", "above_valence_band_eV": 4.08, "below_conduction_band_eV": 0.98}]}, "structure": {"cell": {"a": 7.36, "b": 7.404, "c": 7.323, "beta": 119.47}, "sites": [["Mg", "2a", 0, 0, 0], ["Ti", "4e", 0.2665, 0.2225, 0.793], ["P", "4e", 0.2444, 0.6216, 0.9947], ["O", "4e", 0.0593, 0.7481, 0.4134], ["O", "4e", 0.2139, 0.0034, 0.3136], ["O", "4e", 0.2313, 0.1607, 1.0015], ["O", "4e", 0.2592, 0.5083, 0.1768], ["O", "4e", 0.443, 0.7336, 0.0716]], "relaxed_in": "r²SCAN", "starting_structure": "a calculated one from the Materials Project"}, "ground_state": {"method": "r²SCAN", "program": "our DFT code", "energy_above_hull_meV_per_atom": 0, "magnetic_order": "none"}, "notes_on_the_results": {"notes": ["VASP then ran HSE06 on two of the defect's structures and on the perfect cell, with the atoms held. Those are the states that were stable in r²SCAN or might become so, and the hybrid hasn't tested any other charge. The valence-band top is the perfect cell's highest level, moved by r²SCAN's step from its k-point to the true top, and the gap of 5.1 eV is HSE06's by our DFT code.", "As the Fermi level rises through the gap, the defect's charge goes from +1 to 0. (+1/0) lies 4.08 eV above the valence-band top and 0.98 eV below the conduction-band bottom. No negative state was found to be stable in the gap (but no starting structure put a second electron into the first one's distortion).", "Counting from the valence-band top, the study from r²SCAN's energies, in the same gap, has (+1/0) at 3.90 eV. That study's energy at a charge of 0 isn't plain r²SCAN's, whose self-interaction tends to spread a carrier. The trapped electron's energy is taken from its orbital, as calculated in the same structure without that carrier.", "At a charge of +1, it has 6 O at 2.18 Å, where Mg had 6 O at 2.06 Å. At a charge of 0, with one unpaired electron and 91% of the atoms' spin on one Ti, it has 6 O at 2.16 to 2.23 Å, where Mg had 6 O at 2.06 Å.", "At a charge of 0, HSE06 leaves a force of 1.2 eV/Å, net of any in the perfect cell, on an atom, so that state might gain up to some tenths of an eV by relaxing. With self-interaction taken out, the study in r²SCAN traps an electron 1.16 eV from the conduction-band bottom, at a charge of 0. Methods can differ by half an eV or more on such a carrier, even on one structure.", "The 4f electrons of Er are held in the core, so any band edge, level or trapping that they would bring is left out. At a charge of −1 the extra electrons spread widely from each of the search's usual starting structures that settled in PBEsol, whose conduction band lies too low. So four distorted starting structures were relaxed again at a k-point where that band lies 0.08 eV higher. None gave a settled structure with those electrons localised in the gap. A DX centre isn't ruled out."]}, "run_times": {"this_property": ["Our DFT code, r²SCAN single point (30 atoms, 36 k-points): 15 s on 4 vCPUs (AMD EPYC).", "Our DFT code, HSE06 single point with band energies (30 atoms, 20 k-points, bands at 3 k-points): 1.8 min on 16 vCPUs (AMD EPYC).", "Our DFT code, r²SCAN single point with band energies (30 atoms, 64 k-points, bands at 4 k-points): 7 s on 16 vCPUs (AMD EPYC).", "Our DFT code, r²SCAN DFPT Γ-point phonons, permittivity and Born charges with their ground state (30 atoms, 36 k-points, further k-points of its own for the field's response): 82 s on 16 vCPUs (AMD EPYC).", "pydefect, finite-size charge corrections, 15 runs: 2 to 3 s each on 4 vCPUs (AMD EPYC), summing to 38 s.", "Its runs, timed or not, include those on the perfect crystal, and the semilocal search for the defect's structures."]}}